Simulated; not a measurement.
{"fragment": "SiCl3I", "formula": "SiCl3I", "face": "δ-Ni₂Si(100)", "about": "Part of a network of reactions for the thermal atomic layer deposition of Ni2Si on itself. The slab was cut from the crystal at rev-vdW-DF2's lattice (a = 5.016, b = 3.715, c = 7.040 Å), and is 6.9 Å thick, with its lowest 44% of atoms held and Ni outermost. In rev-vdW-DF2 it had the lowest surface energy, by only 1 to 3%, of 57 endings of 9 low-index faces that aren't polar, each in its smallest cell, at chemical potentials midway between those of the film's equilibria with its two neighbouring solids. In rev-vdW-DF2's tests of this slab with Cl, CO and an adatom, a finer k-mesh than the energies' moved an energy of adsorption by up to 0.007 eV (0.5%), a wider cell (where the site was the same) by 0.009 eV (0.7%), and more held layers by 0.07 eV (5.0%), where the percentages are of those energies' mean size. The film is taken to be this form of the crystal, though it may grow in another, or be amorphous.", "method": "Plane-wave PAW DFT. rev-vdW-DF2 made the structures and vibrations, from starts that learned potentials proposed, and r²SCAN+rVV10, optB88-vdW and RPBE are single points on those structures. optB88-vdW is close kin to rev-vdW-DF2, so their agreement shows little, and RPBE has no dispersion, so it binds large fragments too weakly. A star marks what is adsorbed. Each fragment is alone in its cell on a clean face, where a film that grows is crowded and rough. Energies are electronic, with no zero-point energy unless they say so. The slab is Ni48Si24, with its lowest 32 atoms held, in a cell of 1.05 nm² by 25 Å, with a dipole correction. Its k-mesh is 2×2 shifted for structures and 3×3 for energies, which are extrapolated from a Gaussian smearing of 0.2 eV. Each energy had a search for lower electronic states. rev-vdW-DF2's also tested for a magnet, and the other methods have spin only where it found one. Free molecules and solids were relaxed in rev-vdW-DF2 too, in cells and meshes of their own, and each method has one cutoff for them and the slab. Atoms count as bonded within 1.22 times the sum of their covalent radii plus 0.1 Å, and hollows of different stacking aren't told apart. Wavenumbers are with the slab held still, so by the reduced mass the stretch of a bond to one of its atoms is too low, by up to about half where that atom is much the lighter.", "search": "The learned potential PET-MAD relaxed 112 starts, which were made by bringing the free molecule down onto the face, so a form that lies behind a barrier isn't among them. It then tried 96 changes to the lowest. Another learned potential relaxed 144 more starts. DFT relaxed 5 of the proposed structures.", "known_errors": ["Against 9 binding energies of H, O and small molecules on Ru, Rh and Ir, derived from measurements, the mean absolute error was 0.33 eV (29% of the mean size) in rev-vdW-DF2, 0.49 (43%) in r²SCAN+rVV10, 0.33 (29%) in optB88-vdW and 0.29 (25%) in RPBE. In rev-vdW-DF2, all of them were too strong. RPBE's error is mostly that of NH₃ and two alkanes, which it binds too weakly or not at all. In rev-vdW-DF2, 7 differences between them of over 0.2 eV (0.61 on average) were 25% off, and 100% had the right sign. So rev-vdW-DF2 missed our pass mark (0.2 eV and 25%, with differences under 50% off and 85% right in sign). Trends between faces are barely tested. No measured case had a halogen, a precursor or a large ligand, or was on Mo or a compound.", "A random 75 early fragments were searched again, about three times as hard and from another seed. In rev-vdW-DF2 that found a state over 0.1 eV lower (3% of a mean formation energy) in 6 of them, by at most 0.8 eV. The larger ones among them had had about 50 to 65 starts on PET-MAD, where later ones have 112."], "adsorption_energy_eV": {"reaction": "SiCl3I(g) → SiCl3I*", "rev-vdW-DF2": -1.31, "r²SCAN+rVV10": -1.51, "optB88-vdW": -1.35, "RPBE": -0.21, "range": "1.30 eV, 119% of their mean size (0.20 eV without RPBE)", "signs": "agree"}, "formation_energy_eV": {"reaction": "3 HCl(g) + SiH4(g) + HI(g) → SiCl3I* + 4 H2(g)", "rev-vdW-DF2": -4.31, "r²SCAN+rVV10": -4.65, "optB88-vdW": -4.45, "RPBE": -2.82, "range": "1.83 eV, 45% of their mean size (0.34 eV without RPBE)", "signs": "agree"}, "desorption": {"about": "Whole, by detailed balance with an ideal gas, assuming that every collision sticks with no barrier, on 15 sites a nm². It may react sooner. The adsorbate's atoms vibrate harmonically on a rigid slab, with imaginary modes and those under 50 cm⁻¹ raised to that, which understates the entropy of what is loosely bound.", "°C": [200, 300, 400], "rev-vdW-DF2_zero_point_change_on_adsorbing_eV": 0.02, "free_energy_of_adsorption_at_10_Pa_eV": {"rev-vdW-DF2": [0.01, 0.27, 0.53], "r²SCAN+rVV10": [-0.18, 0.08, 0.34], "optB88-vdW": [-0.03, 0.23, 0.49]}, "log10_rate_constant_per_s": {"rev-vdW-DF2": [3.8, 6.0, 7.6], "r²SCAN+rVV10": [1.7, 4.3, 6.1], "optB88-vdW": [3.4, 5.7, 7.3], "range": [2.1, 1.7, 1.5]}, "unbound_at_this_structure_or_too_weakly_bound_for_a_rate_in": ["RPBE"]}, "in_rev-vdW-DF2": {"bonded": "Cl to 1 Ni; I to 1 Ni", "bonds_to_the_slab_Å": {"Cl4–Ni(s)": [2.31], "I5–Ni(s)": [2.52]}, "own_bonds_Å": {"Cl1–Si2": 2.03, "Si2–Cl3": 2.05, "Si2–Cl4": 2.09, "Si2–I5": 2.48}, "bader_charge_e": 0.03, "bader_charges_e": {"Cl1": -0.72, "Si2": 2.42, "Cl3": -0.71, "Cl4": -0.7, "I5": -0.27}, "work_function_eV": {"clean": 4.95, "with_it": 4.28}, "d_band_centre_of_the_bonded_atoms_when_clean_eV": -1.34, "largest_move_of_a_slab_atom_Å": 0.13, "wavenumbers_cm-1": "24 30 31 54 77 89 116 128 141 176 203 276 446 529 581", "poses_and_their_eV_above_it_on_the_structures_mesh": [["Cl to 1 Ni; I to 1 Ni", 0.0], ["Cl to 1 Ni; I to 1 Ni", 0.05], ["Cl to 1 Ni (×2)", 0.2], ["Cl to 1 Ni (×2); I to 1 Ni", 0.23], ["Cl to 1 Ni (×2)", 0.26]], "structure_Å": "Cl1 0.00 0.00 2.50; Si2 1.30 1.40 3.21; Cl3 1.51 1.25 5.24; Cl4 3.19 1.05 2.37; I5 0.56 3.68 2.58; Ni(s) 3.15 1.08 0.06; Ni(s) 0.50 3.60 0.06"}, "run_times": ["a search for a fragment's poses with the learned potential PET-MAD (77 atoms): 519 s on 16 vCPUs (AMD EPYC).", "relaxations with a learned potential, and not DFT (77 atoms): 27 s on one shared H100.", "rev-vdW-DF2 relaxation of a slab, 6 runs (72 to 77 atoms): 23 to 138 s each on 16 vCPUs (AMD EPYC, Intel Xeon).", "rev-vdW-DF2 single point on a slab, with a search for lower electronic states, 3 runs (72 to 77 atoms): 17 to 300 s each on 16 vCPUs (AMD EPYC).", "r²SCAN+rVV10 single point on a slab, with a search for lower electronic states, 2 runs (72 to 77 atoms): 100 to 122 s each on 16 vCPUs (AMD EPYC).", "optB88-vdW single point on a slab, with a search for lower electronic states, 2 runs (72 to 77 atoms): 37 to 52 s each on 16 vCPUs (AMD EPYC).", "RPBE single point on a slab, with a search for lower electronic states, 2 runs (72 to 77 atoms): 30 to 135 s each on 16 vCPUs (AMD EPYC, Intel Xeon).", "rev-vdW-DF2 force constants of an adsorbate by finite differences in the DFT code (77 atoms): 446 s on 16 vCPUs (AMD EPYC)."]}